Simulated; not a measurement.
{"formula": "Hf2Mn3Al", "space_group": "P6_3/mmc", "property": "relaxed structure and formation energy", "method": {"name": "r²SCAN", "program": "dft", "known_error": "On magnetic metals in our tests, it missed measured formation enthalpies by 0.08 eV per atom and volumes by 2% on average. Its competing phases and elements may have used any of our builds. Put on one zero, their energies agreed within 0.13 meV per atom in nine of ten, but about one magnetic run in fifty ended in another state."}, "notes": ["A learned potential took the relaxation's first steps, and DFT finished it. No distortion of lower symmetry was looked for, except any that an order of spins or orbitals brings, so the crystal may be unstable against one.", "The values with spin–orbit coupling rest on a further run, with no atom moved and the spins started along c. All the others leave it out.", "The hull is built from a list of measured and predicted phases of these elements, in the same method. Most of those were relaxed by a learned potential and then loosely by DFT, which in a few left the potential's cell as it was.", "In our tests the cohesive energies of 22 transition metals missed by 0.4 eV per atom on average, and a compound carries its elements' errors in proportion.", "The states at the Fermi level are averaged over about 0.1 eV.", "The formation energy is relative to hcp Hf, antiferromagnetic δ-Mn (lower in r²SCAN than its usual form) and fcc Al.", "Our list of phases has no other structure of this formula, so none was compared.", "r²SCAN can give a metal moments that are too large, or that the real one lacks, and can choose the wrong order.", "r²SCAN's large moments on Mn made several metals' volumes over 5% too large in our tests."], "caution": "Some of these results are doubtful; see the notes after them.", "structure": {"cell": {"a": 5.18, "c": 8.391}, "sites": [["Hf", "4f", "1/3", "2/3", 0.067], ["Mn", "6h", 0.8281, 0.6562, 0.25], ["Al", "2a", 0, 0, 0]], "relaxed_in": "r²SCAN", "before_relaxation": {"source": "a calculated one from the Open Quantum Materials Database", "space_group": "P6_3/mmc", "cell": {"a": 4.951, "c": 8.205}, "sites": [["Hf", "4f", "1/3", "2/3", 0.0676], ["Mn", "6h", 0.8233, 0.6466, 0.25], ["Al", "2a", 0, 0, 0]]}}, "values": {"formation_energy_eV_per_atom": -0.289, "energy_above_hull_meV_per_atom": 2, "cohesive_energy_eV_per_atom": 4.62, "band_gap_eV": 0.0, "states_at_fermi_level_per_eV_per_atom": 0.65, "unenhanced_sommerfeld_coefficient_mJ_per_K2_per_mol_of_atoms": 1.53, "density_g_per_cm3": 9.34, "volume_Å3_per_atom": 16.25, "magnetic_order": "antiferromagnetic", "kind_of_order_is_decided_in_this_method": true, "net_moment_μB_per_formula_unit": 0.0, "formation_energy_with_spin_orbit_eV_per_atom": -0.293, "band_gap_with_spin_orbit_eV": 0.0, "states_at_fermi_level_with_spin_orbit_per_eV_per_atom": 0.65, "dimensions_of_bonding": 3, "is_polar": false, "nearest_neighbours_Å": {"Mn–Mn": 2.51, "Mn–Al": 2.6, "Hf–Mn": 3.01}, "neighbours": {"Hf": "9 Mn (6 at 3.01 and 3 at 3.03 Å), 3 Al at 3.04 Å and 4 Hf (1 at 3.07 and 3 at 3.20 Å)", "Mn": "4 Mn (2 at 2.51 and 2 at 2.67 Å), 2 Al at 2.60 Å and 6 Hf (4 at 3.01 and 2 at 3.03 Å) [icosahedron]", "Al": "6 Mn at 2.60 Å and 6 Hf at 3.04 Å [icosahedron]"}, "lowest_mixture_of_other_formulas": [{"formula": "HfMn2", "space_group": "P6_3/mmc", "share_of_atoms": 0.667, "formation_energy_eV_per_atom": -0.192, "structure_is_from": "the Materials Project"}, {"formula": "Hf2MnAl3", "space_group": "P6_3/mmc", "share_of_atoms": 0.333, "formation_energy_eV_per_atom": -0.489, "structure_is_from": "Alexandria"}], "energy_above_that_mixture_meV_per_atom": 2}, "notes_on_the_results": {"notes": ["A non-collinear magnetic order, of which none was calculated, is likely to be lower.", "In its magnetic order, a distortion strains the crystal by up to 1.9% and shifts atoms by up to 0.03 Å, which is averaged out in the structure that is given."]}, "run_times": {"relaxation_and_ground_state": ["The learned potential PET-OMat, first guess at the structure, which DFT may not use (12 atoms): 11 s on 4 vCPUs (AMD EPYC).", "r²SCAN single point, 2 runs (12 atoms, spin-polarised): 24 s (75 k-points) and 47 s (320 k-points, light settings) on 4 vCPUs (AMD EPYC).", "r²SCAN relaxation, 5 runs (spin-polarised): from 7 s (12 atoms, 245 k-points, 4 steps) to 87 s (24 atoms, 90 k-points, 6 steps) on 16 vCPUs (AMD EPYC), summing to 3.1 min.", "r²SCAN single point, 3 runs (12 atoms, spin-polarised, light settings): from 22 s to 33 s (both of those: 320 k-points) on 4 vCPUs (AMD EPYC), summing to 81 s.", "r²SCAN single point, 15 runs (spin-polarised): from 14 s (12 atoms, 320 k-points, light settings) to 34 s (24 atoms, 160 k-points, light settings) on 16 vCPUs (AMD EPYC), summing to 4.9 min.", "r²SCAN single point with band energies (12 atoms, 500 k-points, bands at 193 k-points, spin-polarised): 67 s on 16 vCPUs (AMD EPYC).", "r²SCAN single point with density of states (12 atoms, 108 k-points, 864-point k-mesh for the density of states, spin-polarised): 26 s on 16 vCPUs (AMD EPYC).", "r²SCAN+SOC single point with density of states (12 atoms, 108 k-points, 864-point k-mesh for the density of states): 1.7 min on 16 vCPUs (AMD EPYC).", "Together these used 3.2 vCPU-hours."]}}